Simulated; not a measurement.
{"formula": "SiP2O7", "space_group": "P6_3/m", "property": "Seebeck coefficient against doping and temperature", "of": {"carriers": "electrons"}, "method": {"name": "Boltzmann equation at a constant relaxation time, on HSE06's bands with spin–orbit coupling, as our own script fitted them to its levels and r²SCAN's", "program": "The DFT code and BoltzTraP2 26.3.1", "known_error": "In our only tests with gaps over 1 eV in r²SCAN, on three oxides and TiCoSb, whose gaps reach 2.2 eV, it fell short of all 14 measured coefficients, typically by a third. Our checks add no k-points between the lines that a note describes, so a value can occasionally be off by several times what they show, above all where many bands cross near an edge, as in a supercell."}, "notes": ["Each mass is that of one parabolic band with as many electrons and the same conductivity or Seebeck coefficient.", "The values without an axis are for grains of all orientations side by side.", "While one sign of carrier conducts, the coefficient depends on how the relaxation time changes with energy, and not on its length. The second set of values has scattering in proportion to the density of states, which in doped crystals missed measurements by more, nearly always falling short, and sometimes had the wrong sign.", "The highest power factor is sought among the dopings of 10¹⁷ to 10²¹ per cm³ that give the coefficient the carriers' own sign, and leave the Fermi level within 0.5 eV of the gap.", "Doping only moves the Fermi level in the static crystal's bands, which is crude at 10²¹ per cm³. Phonon drag and polarons are left out, and whether the crystal can be so doped or so heated isn't calculated.", "The remaining notes are on the crystal's structure and ground state.", "A real form can lie above another if it is made at high pressure or temperature. DFT can also misrank two forms, as r²SCAN puts rutile above anatase, and hcp Co above bcc.", "The gap in r²SCAN is typically 20 to 30% too narrow, by our tests."], "caution": "Some of these results are doubtful; see the notes after them.", "values": {"net_doping_per_cm3": [1e+18, 1e+19, 1e+20, 1e+21], "seebeck_coefficient_microvolt_per_K": {"300 K": [-408, -217, -71, null], "600 K": [-499, -303, -128, null], "900 K": [-553, -356, -171, null]}, "seebeck_coefficient_with_scattering_by_density_of_states_microvolt_per_K": {"300 K": [-364, -176, -48, null], "600 K": [-452, -258, -92, null], "900 K": [-504, -308, -128, null]}, "seebeck_coefficient_by_axis_microvolt_per_K": {"a": {"300 K": [-408, -217, -70, null], "600 K": [-498, -303, -127, null], "900 K": [-552, -354, -170, null]}, "c": {"300 K": [-407, -216, -73, null], "600 K": [-500, -304, -129, null], "900 K": [-554, -358, -173, null]}}, "conductivity_over_relaxation_time_1e18_per_ohm_m_s": {"300 K": [0.054, 0.54, 5.2, null], "600 K": [0.053, 0.53, 5.2, null], "900 K": [0.052, 0.52, 5.1, null]}, "conductivity_over_relaxation_time_by_axis_1e18_per_ohm_m_s": {"a": {"300 K": [0.049, 0.49, 4.7, null], "600 K": [0.048, 0.47, 4.6, null], "900 K": [0.046, 0.46, 4.5, null]}, "c": {"300 K": [0.065, 0.65, 6.3, null], "600 K": [0.064, 0.63, 6.2, null], "900 K": [0.063, 0.62, 6.2, null]}}, "fermi_level_above_the_conduction_band_bottom_eV": {"300 K": [-0.06, 0.01, 0.14, null], "600 K": [-0.17, -0.04, 0.13, null], "900 K": [-0.3, -0.12, 0.1, null]}, "conductivity_mass_in_electron_masses": {"300 K": [0.52, 0.52, 0.54, null], "600 K": [0.53, 0.53, 0.55, null], "900 K": [0.54, 0.55, 0.56, null]}, "seebeck_mass_in_electron_masses": {"300 K": [0.51, 0.52, 0.53, null], "600 K": [0.52, 0.52, 0.53, null], "900 K": [0.53, 0.53, 0.53, null]}, "highest_power_factor_over_relaxation_time_1e10_W_per_m_K2_s": {"300 K": 3.0, "600 K": 8.4, "900 K": 15}, "doping_at_that_power_factor_per_cm3": {"300 K": 3e+19, "600 K": 9e+19, "900 K": 2e+20}, "seebeck_coefficient_at_that_power_factor_microvolt_per_K": {"300 K": -131, "600 K": -133, "900 K": -130}, "gap_of_these_bands_eV": 8.18}, "structure": {"cell": {"a": 4.718, "c": 12.032}, "sites": [["Si", "2b", 0, 0, 0], ["P", "4f", "1/3", "2/3", 0.12], ["O", "2c", "1/3", "2/3", 0.25], ["O", "12i", 0.0637, 0.3298, 0.086]], "relaxed_in": "r²SCAN", "starting_structure": "a measured one from the Crystallography Open Database"}, "ground_state": {"method": "r²SCAN", "program": "dft", "energy_above_hull_meV_per_atom": 6, "magnetic_order": "none"}, "notes_on_the_results": {"notes": ["The bands are r²SCAN's, corrected by a fit to HSE06's own levels at 38 k-points. Near the edges the fit misses a point that is left out of it by about 1 meV, on average.", "The bands have a gap of 8.18 eV, against a gap of 6.98 eV in r²SCAN with spin–orbit coupling.", "The sums count the calculated bands' states within 1.2 eV of the band edges, with BoltzTraP2's limit on the Fermi function's argument (fd._FD_XMAX) set to 60. For the second set, our script finds the mean squared velocity at each energy in bins of 0.005 meV, on up to eight randomly shifted k-meshes.", "BoltzTraP2 interpolated the bands from 203 k-points that symmetry leaves distinct, and misses further points near the edges by about 2 meV. The crystal's lattice planes lie up to 12.0 Å apart, so each k-point near a band edge was put on a line of 12 across the zone, at right angles to those planes. As a check, the sums were repeated with lines of half as many, and with a Fourier series that is smoother from one line to the next, each time with other random shifts. That changes the given tables of Seebeck coefficients and conductivities by 3% or less, with a coefficient's size taken as at least 86 μV/K and at most 500.", "A null Seebeck coefficient at one doping is where the Fermi level would lie over 0.5 eV beyond the gap, which wasn't calculated.", "The remaining notes are on the crystal's structure and ground state.", "The crystal's relaxation began in space group P6_3 with 20 atoms in the primitive cell, and ended within 0.03 Å of the higher symmetry of space group P6_3/m.", "The crystal lies 6 meV per atom above another structure of this formula, a measured one (COD 8103663) in space group P2_1/c."]}, "run_times": {"this_property": ["r²SCAN+SOC single point with band energies, 5 runs (20 atoms, 50 k-points): from 17 s (bands at 8 k-points) to 1.9 min (bands at 127 k-points) on 16 vCPUs, summing to 3.5 min.", "Gaussian-process model of a hybrid's correction to the bands, 3 runs: 2 s each on 4 vCPUs (AMD EPYC), summing to 6 s.", "HSE06+SOC single point with band energies, 2 runs (20 atoms, 32 k-points, light settings): 4.3 min (bands at 12 k-points) and 5.9 min (bands at 18 k-points) on 16 vCPUs (AMD EPYC).", "BoltzTraP2, band interpolation and Boltzmann transport, 3 runs (20 atoms, 12 bands): from 20 s to 24 s (both of those: 203 irreducible k-points) on 4 vCPUs (AMD EPYC), summing to 65 s.", "Together these used 3.7 vCPU-hours."]}}